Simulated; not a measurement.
{"formula": "YbS", "space_group": "Fm-3m", "property": "relaxed structure and ground state", "method": {"name": "r²SCAN", "program": "ABINIT 10.8.3", "in_general": "The crystal is relaxed with density functional theory in ABINIT, a plane-wave PAW code, using r²SCAN, a meta-GGA functional, with spin. DFT starts from a learned potential's guess (PET-MAD or PET-OMat) where that lies near the starting structure, and from the starting structure too where the guess goes far. A few collinear magnetic orders are tried wherever a moment survives, and the relaxation keeps the starting symmetry unless such an order lowers it. All this is at 0 K, for perfectly ordered crystals, without zero-point energy, spin–orbit coupling, a Hubbard U or long-range dispersion forces. ABINIT's PAW files are the JTH set, which was made with PBE.", "caveats": ["r²SCAN binds trivalent Yb too weakly, by about 0.6 eV for each Yb atom beyond its usual error, and divalent YbCl₂ by 0.4, in our tests against measurement."]}, "caution": "Some of these results are doubtful; see the notes after them.", "structure": {"cell": {"a": 5.587}, "sites": [["Yb", "4a", 0, 0, 0], ["S", "4b", 0.5, 0.5, 0.5]], "relaxed_in": "r²SCAN", "starting_structure": "a measured one from the Crystallography Open Database", "before_relaxation": {"space_group": "Fm-3m", "cell": {"a": 5.677}, "sites": [["Yb", "4a", 0, 0, 0], ["S", "4b", 0.5, 0.5, 0.5]]}}, "values": {"volume_Å3_per_atom": 21.8, "density_g_per_cm3": 7.81, "formation_energy_eV_per_atom": -2.39, "band_gap_eV": 0.0, "magnetic_order": "none"}, "measured": ["Measured at an unlisted temperature: a = 5.677 Å (Valence Instab. Relat. Narrow-Band Phenom., Proc. Int. Conf., page 61, 1977; COD 1538573). The relaxed volume is 4.7% smaller."], "notes_on_the_results": {"notes": ["Relaxed YbS: space group Fm-3m, 2 atoms in the primitive cell, 21.80 Å³ per atom, 7.81 g/cm³", "Neighbours: Yb has 6 S at 2.79 Å [YbS₆ octahedron]. S has 6 Yb at 2.79 Å. The shortest Yb–Yb distance is 3.95 Å.", "Formation energy: −2.390 eV per atom, from fcc Yb (space group Fm-3m) and orthorhombic S₈ (space group Fddd).", "Magnetism: no moments. No lower state came from starting with parallel spins.", "Band gap (r²SCAN): none, as the valence and conduction bands overlap, by at least 0.15 eV. The density of states at the Fermi level, averaged over about 0.1 eV, is 0.58 per eV per atom. But r²SCAN puts ytterbium's filled 4f states too high, which often closes a gap. The electrons here nearly fill whole bands, so the real crystal may well be a semiconductor."], "on_the_method": {"caveats": ["The density of states at the Fermi level, averaged over about 0.1 eV, is 0.58 per eV per atom. But r²SCAN puts ytterbium's filled 4f states too high, which often closes a gap."]}}, "run_times": {"this_calculation": ["ABINIT, r²SCAN single point, 3 runs (2 atoms, light settings): from 52 s (1,024 k-points) to 3.1 min (1,024 k-points, spin-polarised) on 16 vCPUs (AMD EPYC), summing to 5.9 min.", "The learned potential PET-OMat, finite-difference Hessian to precondition DFT's relaxation, 2 runs (2 atoms): 7 to 8 s each on 4 vCPUs.", "ABINIT, r²SCAN relaxation, 2 runs (2 atoms): 4.8 min (1,024 k-points, 4 steps) and 6.1 min (14×14×14 k-mesh, 3 steps) on 16 vCPUs (AMD EPYC).", "ABINIT, r²SCAN single point with band energies (2 atoms, 1,024 k-points, bands at 96 k-points): 81 s on 16 vCPUs (AMD EPYC).", "Together these used 4.9 vCPU-hours."]}}